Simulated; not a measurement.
{"formula": "Rb3CrF6", "space_group": "Fm-3m", "property": "magnetic ground state among collinear orders", "method": {"name": "r²SCAN+U (U = 1 eV on Cr)", "program": "dft", "known_error": "On oxides and halides with a U in our tests, it told rightly whether a magnet has a net moment or is an antiferromagnet in 158 of 184, missed measured ordered moments by 0.3 μB on average, and gave an order to 10 of 11 that really have none. Its competing phases and elements may have used one too. Put on one zero, their energies agreed within 0.13 meV per atom in nine of ten, but about one magnetic run in fifty ended in another state."}, "notes": ["The moments are spins alone, and a site's is that within a sphere whose radius is about 0.4 of its atom's shortest bond.", "In our tests on five chlorides and bromides, the gap in r²SCAN with a U was up to 1.5 eV too narrow. We have tested no fluoride, whose gap may be several eV too narrow."], "caution": "Some of these results are doubtful; see the notes after them.", "values": {"magnetic_order": "ferromagnetic", "kind_of_order_is_decided_in_this_method": false, "net_moment_μB_per_formula_unit": 3.0, "magnetisation_T": 0.19, "site_moments_μB": {"Cr": 2.41}, "list_of_orders": [{"order": "spins opposed in 2/3 of the Cr–Cr pairs at 6.39 Å", "energy_meV_per_magnetic_atom": -0.1}, {"order": "spins opposed in half of the Cr–Cr pairs at 6.39 Å", "energy_meV_per_magnetic_atom": -0.1}, {"order": "parallel spins", "energy_meV_per_magnetic_atom": 0}, {"order": "no moments", "energy_meV_per_magnetic_atom": 3891}]}, "structure": {"cell": {"a": 9.035}, "sites": [["Rb", "4a", 0, 0, 0], ["Rb", "8c", 0.25, 0.25, 0.25], ["Cr", "4b", 0.5, 0.5, 0.5], ["F", "24e", 0.2884, 0, 0]], "relaxed_in": "r²SCAN+U (U = 1 eV on Cr)", "starting_structure": "a calculated one from the Materials Cloud three-dimensional crystals database, as copied in the data set Massive Atomic Diversity"}, "ground_state": {"method": "r²SCAN+U", "program": "dft", "energy_above_hull_meV_per_atom": 13}, "notes_on_the_results": {"notes": ["By their coarse meshes of k-points, the list's energies can be several meV off.", "The lowest orders that were compared lie within 1 meV per magnetic atom of each other, so in this method the crystal would order only below about 10 K, if at all, unless other pairs of spins couple more strongly.", "The crystal lies 13 meV per atom above another structure of this formula, one built by analogy with a form of Na₃CrF₆, in space group P2_1/c.", "The magnetic order is undecided, since the lowest states are too close to rank with confidence. One of them has opposed spins and no net moment, and the values are for another.", "No state is clearly lower than this one, of those found from four collinear starts. The list's distances and energies, per Cr, are from rougher runs with fewer k-points, on the structure relaxed from parallel spins. With the full k-points, and relaxed only where that promised a gain, the best other state lies 0.1 meV per Cr lower. That is so slight that parallel spins are shown by convention. In the rougher runs, an opposed order at −0.1 meV per Cr has a gap in r²SCAN+U that is 0.12 eV wider than parallel spins'. In the list, the state at +3891 is a metal."]}}